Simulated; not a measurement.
{"formula": "CrSbSe4", "space_group": "C2/m", "property": "lattice thermal conductivity", "of": {"temperature_K": 600}, "method": {"name": "the phonons' Boltzmann equation with three-phonon, four-phonon and isotope scattering but none by electrons or spins, and wave-like tunnelling between branches, on forces from r²SCAN+rVV10", "program": "The DFT code, phono3py 4.13 and FourPhonon 1.3, with our own scripts for the force constants", "known_error": "In our test on six metals, against the lattice's part in published calculations that have the electrons' scattering, three came within 15% and three were about 2 to 4 times too high, and four carbides and nitrides that we checked for their high values were 4 to 9 times too high."}, "notes": ["The crystal is taken as perfectly ordered, and any mixing of its elements on one kind of site, as in a solid solution, would usually lower the conductivity, and greatly if their masses differ widely.", "The conductivity is a mean over directions, for the perfect lattice as it is at 0 K, whether or not that survives to this temperature.", "The force constants were fitted to the forces in 58 randomly displaced supercells, without the long-range forces of Born charges, which need a gap.", "Across weak bonds the value is the least sure: in three layered crystals, other random supercells moved it by 11 to 24%, and the ratio of the best direction to the worst by up to 37%.", "The strongest bonds set the cubic forces' share, which says little of a loosely held atom.", "The carriers' medians are weighted by the heat that each mode carries, and that of the free path needn't be the product of the other two. These medians follow whichever modes still carry the heat, so more scattering can raise them.", "The carriers' speed along a direction is only its part that way, and the figures that name no direction are of the mean.", "Branches are counted from the lowest at each wavevector.", "The phonons' mesh has 2,090 wavevectors, and a listed mode's share of the heat is that of all its equivalent wavevectors together. The modes nearest Γ also stand for the longer waves that the mesh misses, so their shares, and those of the lowest frequencies, depend on the mesh.", "Tunnelling between branches is in the conductivity, and is left out of the shares of the heat and of the medians.", "The grains' walls are taken to scatter every phonon. The values by axis within one grain include tunnelling.", "An element's sites are numbered in the order in which the structure lists them.", "The heat capacity and the diffusivity too are the vibrations' alone.", "The supercells' electrons are smeared by 0.2 eV, which weakens any anomaly that comes from the Fermi surface.", "Wavevectors q are in the reciprocal axes of the conventional cell.", "The values leave out spin–orbit coupling.", "The remaining notes are on the crystal's structure and ground state.", "Without a U, r²SCAN+rVV10 can turn an insulating sulfide or selenide with moments into a metal, as r²SCAN did GaV₄S₈ in our tests, though most such metals had no gap in HSE06 either.", "r²SCAN+rVV10 can give a metal moments that are too large, or that the real one lacks, and can choose the wrong order."], "caution": "Some of these results are doubtful; see the notes after them.", "structure": {"cell": {"a": 12.101, "b": 3.723, "c": 6.45, "beta": 99.22}, "sites": [["Cr", "2a", 0, 0, 0], ["Sb", "2d", 0, 0.5, 0.5], ["Se", "4i", 0.1285, 0, 0.3509], ["Se", "4i", 0.3808, 0, 0.1168]], "relaxed_in": "r²SCAN+rVV10", "starting_structure": "a calculated one from the Alexandria database"}, "values": {"conductivity_W_per_m_K": 5.5, "conductivity_by_axis_W_per_m_K": {"a": 1.1, "b": 8.2, "c": 7.2}, "principal_conductivities_W_per_m_K": [0.95, 7.2, 8.2], "isotopically_pure_conductivity_W_per_m_K": 5.5, "conductivity_in_100_nm_grains_W_per_m_K": 3.7, "conductivity_by_axis_within_one_100_nm_grain_W_per_m_K": {"a": 0.65, "b": 5.8, "c": 4.7}, "frequency_below_which_heat_is_carried_in_100_nm_grains_cm-1": {"50%": 60, "90%": 111}, "percent_of_heat_by_the_lowest_three_branches_in_100_nm_grains": 71, "lattice_thermal_diffusivity_mm2_per_s": 3.2, "isochoric_heat_capacity_MJ_per_m3_K": 1.71, "heat_carriers": {"median_free_path_nm": 35, "median_speed_km_per_s": 2.4, "median_lifetime_ps": 13, "percent_of_heat_capacity_that_carries_half_the_heat": 2.1}, "heat_carriers_along_the_best_direction": {"median_speed_km_per_s": 2.1, "median_lifetime_ps": 10, "percent_of_heat_capacity_that_carries_half_the_heat": 1.9}, "heat_carriers_along_the_worst_direction": {"median_speed_km_per_s": 1.3, "median_lifetime_ps": 31, "percent_of_heat_capacity_that_carries_half_the_heat": 0.18}, "frequency_below_which_heat_is_carried_cm-1": {"50%": 49, "90%": 101}, "percent_of_heat_by_frequency_cm-1": {"0 to 20": 11, "20 to 40": 26, "40 to 60": 25, "60 to 80": 17, "80 to 100": 12, "100 to 120": 5, "120 to 140": 2, "over 140": 4}, "percent_of_heat_by_branch": {"1": 14, "2": 28, "3": 36, "4": 9, "5": 7, "6": 1, "7 to 18": 4}, "modes_that_carry_the_most_heat": [{"branch": 3, "at": "q = (0, 0, 1/11)", "equivalent_wavevectors": 2, "frequency_cm-1": 22, "speed_km_per_s": 4.6, "lifetime_ps": 96, "percent_of_heat": 1.9}, {"branch": 3, "at": "q = (0, 1/19, 0)", "equivalent_wavevectors": 2, "frequency_cm-1": 20, "speed_km_per_s": 4.2, "lifetime_ps": 90, "percent_of_heat": 1.5}, {"branch": 3, "at": "q = (1/5, 0, −1/11)", "equivalent_wavevectors": 2, "frequency_cm-1": 24, "speed_km_per_s": 4.3, "lifetime_ps": 73, "percent_of_heat": 1.4}, {"branch": 3, "at": "q = (1/5, 1/19, 0)", "equivalent_wavevectors": 4, "frequency_cm-1": 22, "speed_km_per_s": 3.8, "lifetime_ps": 50, "percent_of_heat": 1.3}, {"branch": 3, "at": "q = (0, 1/19, 1/11)", "equivalent_wavevectors": 4, "frequency_cm-1": 30, "speed_km_per_s": 4.5, "lifetime_ps": 34, "percent_of_heat": 1.1}, {"branch": 2, "at": "q = (0, 1/19, 1/11)", "equivalent_wavevectors": 4, "frequency_cm-1": 17, "speed_km_per_s": 2.6, "lifetime_ps": 91, "percent_of_heat": 1.0}, {"branch": 3, "at": "q = (1/5, 1/19, −1/11)", "equivalent_wavevectors": 4, "frequency_cm-1": 31, "speed_km_per_s": 4.3, "lifetime_ps": 32, "percent_of_heat": 1.0}, {"branch": 3, "at": "q = (1/5, 0, 0)", "equivalent_wavevectors": 2, "frequency_cm-1": 14, "speed_km_per_s": 2.4, "lifetime_ps": 150, "percent_of_heat": 1.0}], "heat_capacity_weighted_anharmonic_linewidth_percent_of_frequency": 1.8, "cubic_forces_at_classical_thermal_displacements_percent_of_harmonic": 26, "four_phonon_percent_of_heat_carrying_phonons_scattering": 9, "tunnelling_percent_of_conductivity": 1}, "ground_state": {"method": "r²SCAN+rVV10", "program": "dft", "energy_above_hull_meV_per_atom": 18, "magnetic_order": "antiferromagnetic", "kind_of_order_is_decided_in_this_method": false}, "notes_on_the_results": {"notes": ["The direction of the lowest principal value lies 1° from the normal to b and c.", "The forces are those of the antiferromagnetic state that was calculated, at 0 K. Its spins then have less symmetry than the crystal, so the fit averages the force constants over their domains, and misses the harmonic forces by 2.1%. Heat that the spins carry is left out, and so is their scattering of phonons. That scattering would lower the lattice's part, above all where the spins are disordered.", "In r²SCAN+rVV10 the crystal has no gap, or one of under 0.1 eV. Heat that electrons carry, which is most of a good metal's, is left out, and so is their scattering of phonons. In our test, InAs, InSb and black phosphorus, whose calculated gaps are under 0.1 eV, came within 13% of their measured conductivities. Cu, TiC and θ-TaN came within 15% of the lattice's part in published calculations that have that scattering, but W was 4 times as high. Al was about 2 to 3.5 times as high as published even without it. TiN, HfN, TaC and NbC, which were checked for their high values, were 4 to 9 times as high as published lattice parts.", "The conductivity would be 12% higher without four-phonon scattering, and 8% lower in the relaxation-time approximation.", "Our own correction for the longest sound waves, which phono3py's mesh samples poorly, gives 7% of the conductivity.", "By the fitted force constants, the lowest optical mode at Γ is 82 cm⁻¹, moving the atoms mostly along b, with 56% of its kinetic energy on Se (44% on Se2 and 12% on Se1), 33% on Sb and 11% on Cr; and the lowest mode of the waves that double the cell, at the zone-boundary point q = (1, 0, 0), is 20 cm⁻¹, moving the atoms mostly along b, with 65% of its kinetic energy on Se (34% on Se2 and 30% on Se1), 24% on Sb and 11% on Cr. Under 40 cm⁻¹ the fit can be off by tens of cm⁻¹, and can hide a weak instability. A mode can be low because its atoms are heavy, so these shares needn't show which atom is held most loosely.", "A separate calculation of its harmonic spectrum, by frozen waves, found no imaginary mode at its own wavevectors.", "The remaining notes are on the crystal's structure and ground state.", "The magnetic order is undecided, since the lowest states are too close to rank with confidence."]}, "run_times": {"this_property": ["Drawing of randomly displaced supercells: 2 s on 4 vCPUs (Intel Xeon).", "r²SCAN+rVV10 single point, 62 runs (spin-polarised): from 83 s (72 atoms, 14 k-points) to 5.9 min (120 atoms, 24 k-points) on 16 vCPUs (AMD EPYC), summing to 2.7 h.", "phono3py and FourPhonon, phonon Boltzmann transport with three-phonon scattering and randomly sampled four-phonon processes, after a fit of force constants to given forces (6 atoms, 2,090 three-phonon q-points): 4.9 min on 16 vCPUs (Intel Xeon).", "Together these used 44 vCPU-hours."]}}